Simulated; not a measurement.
{"formula": "Ag3PSe4", "space_group": "I-42m", "property": "pair of antisites", "of": {"defect": "P and Se on each other's sites", "charge": 0}, "method": {"name": "r²SCAN+rVV10 supercell, relaxed in a fixed cell", "program": "dft", "known_error": "It wasn't checked against measurement; in our tests larger cells changed it by up to 0.52 eV, and may change it by more where the two atoms aren't neighbours or leave their sites."}, "notes": ["Only the neutral defect was calculated, though in a crystal with a gap a charged one may cost less.", "The remaining notes are on the crystal's structure and ground state.", "r²SCAN+rVV10 puts Cu's and Ag's filled d levels too high, so such a compound's gap is typically 0.6 to 1.1 eV too narrow, and can close."], "values": {"energy_to_exchange_two_nearby_atoms_eV": null}, "structure": {"cell": {"a": 5.931, "c": 11.221}, "sites": [["Ag", "2a", 0, 0, 0], ["Ag", "4d", 0, 0.5, 0.25], ["P", "2b", 0, 0, 0.5], ["Se", "8i", 0.2183, 0.2183, 0.386]], "relaxed_in": "r²SCAN+rVV10", "starting_structure": "a calculated one from the Open Quantum Materials Database"}, "ground_state": {"method": "r²SCAN+rVV10", "program": "dft", "energy_above_hull_meV_per_atom": 41, "magnetic_order": "none"}, "notes_on_the_results": {"notes": ["Its energy isn't settled. Of the 28 atoms over 5.2 Å away, it moves 7 by more than the 0.5 Å that is allowed. The largest such move is Ag's 0.75 Å, so the supercell may be too small for it, or the crystal unstable. The crystal itself has a lower form, into which the defect lets it relax. With both atoms back on their own sites, the supercell of 64 atoms relaxes to 10 meV per atom under the crystal, or 0.64 eV in all. There Ag has moved furthest, by 0.68 Å, and to within 0.1 Å the space group is C2. In a supercell of 64 atoms that repeats every 11.9 Å, the calculation gave 2.56 eV for the exchange of P–Se (2.23 Å). The swap is set against the supercell relaxed without it, which lies 0.64 eV under the undistorted crystal. A lone swap's energy in this crystal may be very different, so nothing here counts as a value. A learned potential (PET-OMat) gave DFT its first guess.", "The remaining notes are on the crystal's structure and ground state.", "Another structure of this formula, one from the Materials Project in space group Pmn2_1, lies 26 meV per atom below the crystal."]}, "run_times": {"this_property": ["The learned potential PET-OMat, relaxations of a supercell with an antisite pair (64 atoms, 1 defect position): 90 s on 16 vCPUs (AMD EPYC).", "r²SCAN+rVV10 relaxation in a fixed cell, 3 runs (64 atoms, 9 k-points): from 69 s to 94 s (both of those: 7 steps) on 16 vCPUs (AMD EPYC), summing to 4.3 min.", "r²SCAN+rVV10 single point, 6 runs (64 atoms): from 48 s (9 k-points, spin-polarised) to 1.9 min (32 k-points) on 16 vCPUs (AMD EPYC), summing to 7.2 min.", "r²SCAN+rVV10 single point (8 atoms, 72 k-points): 14 s on 4 vCPUs (Intel Xeon).", "Together these used 3.5 vCPU-hours.", "Its runs, timed or not, include those on the perfect crystal."]}}